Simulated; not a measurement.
{"formula": "CaMg2Rh2", "space_group": "P4/mbm", "property": "optical response and colour of a metal", "method": {"name": "r²SCAN", "program": "dft", "known_error": "In our tests on 21 metals, its reflectance near 633 nm missed the measured one by 4 percentage points in the median, but by 19 to 28 in copper, TiN and AuAl₂, and in an earlier test by 38 in VN."}, "notes": ["The spectrum is that of independent particles, without local fields or spin–orbit coupling. The free electrons' damping isn't calculated, but taken as 0.1 eV. The transitions between bands are smeared by 0.1 eV, and their lifetimes, which would smooth peaks and dips, are left out.", "A reflectance is a flat surface's at normal incidence, and the colour is that of its mirror reflection in daylight. They and ε are means over polarisations. The film is free-standing and has that mean ε, and the sunlight is AM1.5G. The sphere is far smaller than the wavelength, and a value for a range is a mean over photon energy. The dip is the lowest clear local minimum from 390 to 750 nm, and its place is only rough.", "The lowest plasmon is taken as the first energy at which ε₁ rises through zero with an ε₂ under 2, or under 5 if that zero is sharp. The strongest peak of energy loss can lie far higher. Over 8 eV ε₁ often grazes zero, so the plasmon can be many eV wide, and another zero could have counted. Its energy hasn't been tested against measurement."], "values": {"unscreened_plasma_energy_of_free_electrons_eV": 4.25, "least_unscreened_plasma_energy_over_polarisations_eV": 3.69, "polarisation_of_plasmon_and_onset": "along c", "lowest_plasmon_eV": 10.03, "interband_onset_eV": null, "reflectance_percent": {"450 nm": 50, "550 nm": 51, "633 nm": 56, "650 nm": 57}, "permittivity_at_633_nm": {"ε1": -4.4, "ε2": 13}, "dip_in_reflectance": {"wavelength_nm": 460, "reflectance_percent": 49}, "interband_ε2": {"0.5 eV": 52, "0.75 eV": 48, "1 eV": 39, "1.25 eV": 26, "1.5 eV": 17, "2 eV": 12, "3 eV": 11, "5 eV": 4.3}, "plasmonic_quality_−ε1/ε2_at_633_nm": 0.34, "colour_CIELAB": {"L*": 77, "a*": 3, "b*": 1, "C*": 3}, "sunlight_absorbed_by_an_opaque_piece_percent": 39, "daylight_through_a_10_nm_film_percent": 34, "width_of_hyperbolic_range_eV": 0.0, "absorption_of_a_small_sphere_in_water_um2_per_um3": {"400 to 700 nm": 21, "700 to 1350 nm": 6.5}, "mean_interband_ε2_from_800_to_2500_nm": 36}, "structure": {"cell": {"a": 7.618, "c": 3.047}, "sites": [["Ca", "2a", 0, 0, 0], ["Mg", "4g", 0.1288, 0.6288, 0], ["Rh", "4h", 0.3348, 0.8348, 0.5]], "relaxed_in": "r²SCAN", "starting_structure": "a calculated one from the Alexandria database"}, "ground_state": {"method": "r²SCAN", "program": "dft", "energy_above_hull_meV_per_atom": 73, "magnetic_order": "none"}, "notes_on_the_results": {"notes": ["The free electrons' plasma energy is 4.25 eV (3.7 across c and 5.2 along c). The plasmon is given for light polarised along c, where the crystal conducts best. That polarisation's ε₁ first rises through zero at 1.44 eV, but with an ε₂ of 9.8 that is too damped to count as a plasmon. The lowest zero that is sharp, or has little loss, is the plasmon at 10.03 eV. By axis, the lowest plasmons are: 7.03 eV (a zero at 0.54 eV is too damped) across c and none under 8 eV (a zero at 1.44 eV is too damped) along c.", "For light polarised along c, the ε₂ of the transitions between bands is already over 1 at 0.3 eV, the lowest energy that is looked at, so no onset is given. A clear window, in which it stays under 1 just above the plasmon, is looked for only where the plasmon lies under 5 eV.", "At 633 nm, by axis, ε is −8.1 + 12i across c and 3.1 + 13i along c. Depending on the polarisation, it reflects 62% across c and 43% along c, a contrast of 19 points.", "The absorption of a small sphere of it in water has no strong, clear peak between 0.5 and 5 eV, but rises to 99 μm² per μm³ by 5 eV. The sphere's plasmon needs ε₁ near −3.5 and a small ε₂.", "From 1.44 eV to 2.80 eV, ε₁ is negative for one polarisation and positive for another, and that is the widest of several such stretches. But to count as hyperbolic it has to be larger in size than ε₂ in both, and no such range is 0.05 eV wide. Within that stretch it comes nearest at 1.64 eV, where ε is −14 + 18i across c and 4.1 + 11i along c."]}, "run_times": {"this_property": ["r²SCAN single point with independent-particle optics (10 atoms, 350 k-points, 175-point k-mesh for the optics, 149 bands, k·p interpolation between the k-points): 2.5 min on 4 vCPUs (Intel Xeon)."]}}